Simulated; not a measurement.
{"formula": "MnRh", "space_group": "Pm-3m", "property": "Raman spectrum", "method": {"name": "harmonic modes at Γ, from force constants by displacements in r²SCAN", "program": "The DFT code, with our own scripts for the modes and their symmetries", "known_error": "In our tests on 8 metals, half of 23 measured Raman lines were met within 2.1%, but three were 13 to 15% off."}, "notes": ["The magnetic order has less symmetry than the atoms, and the modes are averaged over its domains, so any splitting that it causes is left out.", "Scattering by magnons is left out.", "The k-points can move a metal's low modes far: in our tests a denser mesh raised one by half in one metal, and made a large imaginary one real in another.", "The remaining notes are on the crystal's structure and ground state.", "r²SCAN can give a metal moments that are too large, or that the real one lacks, and can choose the wrong order.", "r²SCAN's large moments on Mn made several metals' volumes over 5% too large in our tests."], "caution": "The crystal's structure or ground state is in some doubt; see the notes after the results.", "structure": {"cell": {"a": 3.034}, "sites": [["Mn", "1a", 0, 0, 0], ["Rh", "1b", 0.5, 0.5, 0.5]], "relaxed_in": "r²SCAN", "starting_structure": "a measured one from the Crystallography Open Database"}, "values": {"lines_allowed_by_symmetry": 0, "strongest_line_cm-1": null, "strongest_line_percent_of_area": null, "strongest_line_efficiency_1e-9_per_cm_per_sr": 0, "total_efficiency_1e-9_per_cm_per_sr": 0, "lines": [], "optical_modes_by_where_symmetry_allows_them": {"infrared": "T1u"}}, "ground_state": {"method": "r²SCAN", "program": "dft", "energy_above_hull_meV_per_atom": 0, "magnetic_order": "antiferromagnetic", "kind_of_order_is_decided_in_this_method": false}, "notes_on_the_results": {"notes": ["There is no first-order Raman line. Weaker scattering by pairs of phonons isn't calculated.", "A separate calculation of its harmonic spectrum, by frozen waves, found no imaginary mode at its own wavevectors.", "The remaining notes are on the crystal's structure and ground state.", "The magnetic order is undecided, since the lowest states are too close to rank with confidence."]}, "run_times": {"this_property": ["r²SCAN finite-difference Γ-point phonons with their ground state (8 atoms, 864 k-points, spin-polarised): 5.7 min on 16 vCPUs (AMD EPYC)."]}}